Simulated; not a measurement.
{"formula": "CsW(PO4)2", "space_group": "C2/m", "property": "magnetic ground state among collinear orders", "method": {"name": "r²SCAN+U (U = 3 eV on W)", "program": "dft", "known_error": "On oxides and halides with a U in our tests, it told rightly whether a magnet has a net moment or is an antiferromagnet in 158 of 184, missed measured ordered moments by 0.3 μB on average, and gave an order to 10 of 11 that really have none. Its competing phases and elements may have used any of our builds. Put on one zero, their energies agreed within 0.13 meV per atom in nine of ten, but about one magnetic run in fifty ended in another state."}, "notes": ["The moments are spins alone, and a site's is that within a sphere whose radius is about 0.4 of its atom's shortest bond. That holds only a third to three quarters of a 4d or 5d ion's spin.", "The values with spin–orbit coupling rest on a further run, with no atom moved and the spins started along c. All the others leave it out.", "The gap in r²SCAN+U may be too narrow, but a U on Mo or W can also open a gap in a crystal that is really a metal.", "The magnetic orders were compared without spin–orbit coupling, which is strong on W, and can change which is lowest.", "A U can give moments to a compound with one d electron that really has none, as it does the metal SrVO₃, and VO₂, whose ions really pair."], "caution": "Some of these results are doubtful; see the notes after them.", "structure": {"cell": {"a": 8.438, "b": 5.277, "c": 8.765, "beta": 95.24}, "sites": [["Cs", "2a", 0, 0, 0], ["W", "2c", 0, 0, 0.5], ["P", "4i", 0.3666, 0, 0.6829], ["O", "4i", 0.2297, 0, 0.5512], ["O", "4i", 0.3173, 0, 0.8402], ["O", "8j", 0.0282, 0.2644, 0.3476]], "relaxed_in": "r²SCAN+U (U = 3 eV on W)", "starting_structure": "a calculated one, made by putting other elements into a structure from the Materials Project or the Crystallography Open Database and relaxing it with the learned potential PET-OMat"}, "values": {"magnetic_order": "antiferromagnetic", "kind_of_order_is_decided_in_this_method": true, "net_moment_μB_per_formula_unit": 0.0, "site_moments_μB": {"W": [0.47, -0.47]}, "with_spin_orbit": {"sizes_of_spin_moments_μB": {"W": 0.44}}, "without_it_on_the_same_k_points": {"sizes_of_spin_moments_μB": {"W": 0.47}}, "list_of_orders": [{"order": "the ground state's order (spins opposed in half of the W–W pairs at 4.98 Å and none at 8.76 Å)", "energy_meV_per_magnetic_atom": -1.1}, {"order": "spins opposed in half of the W–W pairs at 4.98 Å and all at 8.76 Å", "energy_meV_per_magnetic_atom": -1.1}, {"order": "spins opposed in none of the W–W pairs at 4.98 Å and all at 8.76 Å", "energy_meV_per_magnetic_atom": 0.0}, {"order": "parallel spins", "energy_meV_per_magnetic_atom": 0}, {"order": "spins opposed in all of the W–W pairs at 4.98 Å and none at 8.76 Å", "energy_meV_per_magnetic_atom": 2.7}]}, "ground_state": {"method": "r²SCAN+U", "program": "dft", "energy_above_hull_meV_per_atom": 0}, "notes_on_the_results": {"notes": ["By their coarse meshes of k-points, the list's energies can be several meV off.", "Spins are opposed in half of the W–W pairs at 4.98 Å and in all at 5.28 Å. The spins form alternating (110) layers, 4.5 Å apart.", "This is the lowest state found from seven collinear starts. The list's distances and energies, per W, are from rougher runs with fewer k-points, on the structure relaxed from parallel spins. With the full k-points, and relaxed only where that promised a gain, this state lies 1.1 meV per W below parallel spins. Relaxing this order promised next to no gain, so its structure is the one to which the parallel start relaxed. The list leaves out further states, from +2.8 up.", "The electrons with a U may settle in several states, and this is the lowest that a search found in this cell."]}}